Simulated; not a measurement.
{"formula": "InP", "space_group": "P6_3mc", "property": "orbital make-up of the electronic states", "method": {"name": "r²SCAN+rVV10, with Löwdin's projections of the states", "program": "our DFT code", "known_error": "In our tests on 61 crystals, our DFT code and VASP agreed within 0.05 eV on a centre and 1 point on a share nine times in ten, but another choice of orbitals often changes a share by 10 to 60% of itself, and typically moves a centre by 0.1 eV, or by 0.3 for an early metal's d and 0.7 for a metal's p."}, "notes": ["Our DFT code projects the states on free atoms' orbitals, made orthogonal by Löwdin's method, and our own script averages over energy, so counts and shares are approximate.", "A shell's centre is the mean energy of the middle 80% of its filled states, over all its element's atoms, and its marks are the means around their 10% and 90% points. Its count includes its share of the bonds, so a formally empty shell has one too.", "Energies are from the valence-band top, and states are counted down to −17 eV. A shell may have gaps between its marks, so its centre is a mean and needn't be a level. Weight in a distant band can pull a mark far out, and the centre too.", "The shares of the highest filled and the lowest empty state are means over any states that are degenerate with them. Those within 0.3 eV can differ, since a flatter band nearby can outweigh that state.", "These states are calculated without spin–orbit coupling, which would split In 5p.", "The remaining notes are on the crystal's structure and ground state.", "The gap in r²SCAN+rVV10 is typically 20 to 30% too narrow, by our tests."], "caution": "Some of these results are doubtful; see the notes after them.", "values": {"filled_shells": {"In 5s": {"electrons_per_atom": 1.0, "centre_eV": -6.09, "lower_mark_eV": -10.8, "upper_mark_eV": -3.2}, "In 5p": {"electrons_per_atom": 1.7, "centre_eV": null, "lower_mark_eV": null, "upper_mark_eV": -1.3}, "P 3p": {"electrons_per_atom": 3.9, "centre_eV": -2.6, "lower_mark_eV": -5.5, "upper_mark_eV": -0.9}}, "shares_within_0.3_eV_of_the_valence_band_top_percent": {"P 3p": 88, "In 5p": 9, "the rest": 3}, "shares_within_0.3_eV_of_the_conduction_band_bottom_percent": {"In 5s": 52, "P 3p": 9, "In 5p": 4, "the rest": 36}, "shares_of_the_highest_filled_state_percent": {"P 3p": 92, "In 5p": 5, "the rest": 3}, "shares_of_the_lowest_empty_state_percent": {"In 5s": 58, "In 5p": 1, "the rest": 41}}, "structure": {"cell": {"a": 4.154, "c": 6.821}, "sites": [["In", "2b", "1/3", "2/3", 0], ["P", "2b", "1/3", "2/3", 0.3744]], "relaxed_in": "r²SCAN+rVV10", "starting_structure": "a calculated one from the Open Quantum Materials Database"}, "ground_state": {"method": "r²SCAN+rVV10", "program": "our DFT code", "energy_above_hull_meV_per_atom": 0, "magnetic_order": "none"}, "notes_on_the_results": {"notes": ["Part of In 5p lies far down, among the s bands, which pull its lower mark down to −10.4 eV, and can pull its centre too, which comes out at −4.33 eV, so neither is given as a value.", "At the conduction-band bottom the band is so light that few k-points lie near it, so the shares within 0.3 eV of it may be off by 10 points.", "The rest of the states lies in shells that aren't named, such as most elements' outer s, or in no orbital, as between the atoms. At the lowest empty state it is so large that the named shells are a poor description."]}, "run_times": {"this_property": ["Our DFT code, r²SCAN+rVV10 single point with density of states (4 atoms, 196 k-points, 2,048-point k-mesh for the density of states): 9 s on 4 vCPUs (AMD EPYC)."]}}